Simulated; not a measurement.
{"series": "Exchange of hydroxide, oxide or water for C₂H₅NO₂, to give Mo(VI) with n × glycinate, at a net charge of −1", "what_changes": "the number of ligands, n", "about": "These values are gathered from the members' own records, and the series may have further members that aren't given here. A pair of members is compared in the methods that have both. The methods disagree on it if two put it in opposite orders, each by more than any stated margin, and it's otherwise too close to tell if one is within that margin. Signs are counted likewise. A percentage is null where the mean size is within the margin. Agreement between methods doesn't show that they're right.", "quantities": [{"quantity": "log₁₀ K of exchange, with 12 outer waters", "methods_and_checks": ["Single points in def2-TZVPD and SMD water, with any CCSD(T) in a local approximation (DLPNO) and near its basis limit, on B3LYP-D4's structures and vibrations of the lowest forms that a learned potential proposed, at 25 °C. Any CCSD(T) has ωB97M-V's outer waters. All methods share their arrangements, which scatter by about 6 kJ/mol a solute, so small differences between members may be chance. We found too few measured constants of this sort to check it. As a rough guide, this is the check of our binding constants. Against 553 binding constants that were measured, or follow from measured constants, ωB97M-V's values with 12 outer waters were 2.5 powers of ten off on average (50% of their mean size), with a mean error of +1.8.", "The local approximation can err more for a metal's oxo ions than for other species. On seven such reactions it was within 0.04 eV of canonical CCSD(T) for four, and off by 1.0, 2.2 and 2.3 powers of ten for the rest, the last being for HMnO₄'s pKa with no outer waters, which it puts at −2.0 against the canonical −4.3 (about 50% off)."], "members": [{"member": "n = 1", "note": "[MoO₃(OH)]⁻ + C₂H₅NO₂ ⇌ [MoO₃(C₂H₄NO₂)(H₂O)]⁻.", "ωB97M-V": 1.1, "PBE0-D3(BJ)": -2.6, "r²SCAN-D4": -0.8}, {"member": "n = 2", "note": "[MoO₃(C₂H₄NO₂)(H₂O)]⁻ + C₂H₅NO₂ ⇌ [MoO₃(C₂H₄NO₂)(C₂H₅NO₂)]⁻ + H₂O.", "ωB97M-V": 0.4, "PBE0-D3(BJ)": -0.3, "r²SCAN-D4": -1.0, "CCSD(T)": -0.3}]}, {"quantity": "the product's shortest bond from the centre to that ligand, in Å", "methods_and_checks": ["B3LYP-D4 in C-PCM water, with no outer waters. Each species' form was chosen by ωB97M-V, allowing for outer waters, and so needn't be its lowest without them, or in another method."], "members": [{"member": "n = 1", "note": "In [MoO₃(C₂H₄NO₂)(H₂O)]⁻.", "B3LYP-D4": 2.169}, {"member": "n = 2", "note": "In [MoO₃(C₂H₄NO₂)(C₂H₅NO₂)]⁻.", "B3LYP-D4": 2.172}]}]}